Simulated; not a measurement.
{"formula": "La2MgZrO", "space_group": "P4/mmm", "property": "electric field gradients and quadrupole couplings", "method": {"name": "r²SCAN", "program": "dft", "known_error": "In our tests on 74 crystals, none a known magnet or with a U, 83 quadrupole couplings lay typically 10% from the measured ones, but small ones can be far off, and in four salts with nearly degenerate d orbitals Fe's Mössbauer splittings were mostly 1.6 to 3 times too large."}, "notes": ["The gradients are for atoms at rest. Vzz is the tensor's principal value of largest size. A coupling is the size of eQVzz/h, for the isotope's tabulated quadrupole moment Q (Stone, IAEA, INDC(NDS)-0833, 2021).", "The gradients are those of the magnetic state, whose order, uneven filling of the orbitals or slight distortion can give a site a gradient or an asymmetry that the structure's symmetry forbids. Where it makes a site's atoms differ, the largest is given. An NQR line leaves out the hyperfine field of that order, which would split it.", "The remaining notes are on the crystal's structure and ground state.", "r²SCAN can give a metal moments that are too large, or that the real one lacks, and can choose the wrong order."], "caution": "Some of these results are doubtful; see the notes after them.", "structure": {"cell": {"a": 5.335, "c": 4.294}, "sites": [["La", "2e", 0, 0.5, 0.5], ["Mg", "1a", 0, 0, 0], ["Zr", "1c", 0.5, 0.5, 0], ["O", "1d", 0.5, 0.5, 0.5]], "relaxed_in": "r²SCAN", "starting_structure": "a calculated one from the Alexandria database"}, "values": {"sites": {"La": {"Vzz_1e21_V_per_m2": 6.27, "asymmetry": 0.02, "Vzz_axis": "at right angles to c", "isotope": "139La", "quadrupole_coupling_size_MHz": 31.2, "highest_NQR_line_MHz": 6.69}, "Mg": {"Vzz_1e21_V_per_m2": 0.47, "asymmetry": 0.0, "isotope": "25Mg", "quadrupole_coupling_size_MHz": 2.25, "highest_NQR_line_MHz": 0.675}, "Zr": {"Vzz_1e21_V_per_m2": -17.0, "asymmetry": 0.0, "isotope": "91Zr", "quadrupole_coupling_size_MHz": 72.3, "highest_NQR_line_MHz": 21.7}, "O": {"Vzz_1e21_V_per_m2": -2.79, "asymmetry": 0.0, "isotope": "17O", "quadrupole_coupling_size_MHz": 1.73, "highest_NQR_line_MHz": 0.518}}}, "ground_state": {"method": "r²SCAN", "program": "dft", "energy_above_hull_meV_per_atom": 84, "magnetic_order": "antiferromagnetic"}, "notes_on_the_results": {"notes": ["Among the atoms of La, Vzz lies along 2 different directions.", "At Mg, Zr and O, a coarser mesh of k-points may change the gradient by up to a quarter, or by 0.04 × 10²¹ V/m² where it is small."]}, "run_times": {"this_property": ["r²SCAN single point with electric field gradients, 2 runs (10 atoms, spin-polarised): 28 s (720 k-points) and 54 s (1,620 k-points) on 16 vCPUs (AMD EPYC)."]}}